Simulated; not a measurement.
{"formula": "Ba2NiPaS5", "space_group": "Cmc2_1", "property": "relaxed structure and formation energy", "method": {"name": "r²SCAN+rVV10", "program": "dft", "known_error": "On compounds of Pa to Cm in our tests, with or without rVV10, it missed over 50 measured formation enthalpies by 0.07 to 0.08 eV per atom and 147 volumes by 2.2% on average. Its competing phases and elements may have used any of our builds. Put on one zero, their energies agreed within 0.13 meV per atom in nine of ten, but about one magnetic run in fifty ended in another state."}, "notes": ["A learned potential took the relaxation's first steps, and DFT finished it. No distortion of lower symmetry was looked for, except any that an order of spins or orbitals brings, so the crystal may be unstable against one.", "The values with spin–orbit coupling rest on a further run, with no atom moved and the spins started along c. All the others leave it out. With Pa to Cm we haven't tested the coupling's effect on the formation energy against measurement, and it can differ much between functionals and between programs.", "The hull is built from a list of measured and predicted phases of these elements, in the same method. Most of those were relaxed by a learned potential and then loosely by DFT, which in a few left the potential's cell as it was.", "In our tests the cohesive energies of 22 transition metals missed by 0.4 eV per atom on average, and a compound carries its elements' errors in proportion.", "In our tests the cohesive energies of Th to Cm missed by up to 1 eV per atom.", "A label such as Ba1 counts that element's sites, in the structure's order.", "Our list of phases has no other structure of this formula, so none was compared.", "Few compounds of Pa have been made, so a missing competing phase is likelier than usual.", "Protactinium has no stable isotope, so this crystal is radioactive.", "Its gap is called direct or indirect in the zone of the magnetic cell, which is twice as large as the crystal's primitive cell and folds its bands.", "Its band edges weren't searched for again with spin–orbit coupling, so its gap with that may be too wide. Its two gaps alone don't show whether spin–orbit coupling has inverted the bands.", "Without a U, the gap in r²SCAN+rVV10 of a compound with moments on an open d shell can be several times too narrow.", "With spin–orbit coupling a gap in r²SCAN+rVV10 is usually too narrow, unless the bands are inverted, so it needn't be nearer the real one than the gap without.", "r²SCAN+rVV10 can choose the wrong magnetic order, or give one to a crystal that really has none."], "structure": {"cell": {"a": 4.114, "b": 17.405, "c": 12.774}, "sites": [["Ba", "4a", 0, 0.1153, 0], ["Ba", "4a", 0, 0.1153, 0.3555], ["Ni", "4a", 0, 0.4337, 0.0851], ["Pa", "4a", 0, 0.19, 0.6794], ["S", "4a", 0, 0.0412, 0.6573], ["S", "4a", 0, 0.3061, 0.0407], ["S", "4a", 0, 0.3054, 0.3188], ["S", "4a", 0, 0.3392, 0.678], ["S", "4a", 0, 0.4995, 0.9304]], "relaxed_in": "r²SCAN+rVV10", "before_relaxation": {"source": "a calculated one from the Alexandria database", "space_group": "Cmc2_1", "cell": {"a": 4.102, "b": 17.641, "c": 13.064}, "sites": [["Ba", "4a", 0, 0.1148, 0], ["Ba", "4a", 0, 0.1186, 0.3543], ["Ni", "4a", 0, 0.4323, 0.0813], ["Pa", "4a", 0, 0.1888, 0.6784], ["S", "4a", 0, 0.0428, 0.6558], ["S", "4a", 0, 0.3054, 0.0412], ["S", "4a", 0, 0.3065, 0.3167], ["S", "4a", 0, 0.3375, 0.6768], ["S", "4a", 0, 0.4969, 0.9311]]}}, "values": {"formation_energy_eV_per_atom": -1.879, "energy_above_hull_meV_per_atom": 48, "cohesive_energy_eV_per_atom": 5.39, "band_gap_eV": 0.41, "gap_is_direct": true, "least_direct_gap_eV": 0.41, "density_g_per_cm3": 5.26, "volume_Å3_per_atom": 25.4, "magnetic_order": "antiferromagnetic", "kind_of_order_is_decided_in_this_method": true, "net_moment_μB_per_formula_unit": 0.0, "formation_energy_with_spin_orbit_eV_per_atom": -1.884, "band_gap_with_spin_orbit_eV": 0.26, "dimensions_of_bonding": 3, "is_polar": true, "nearest_neighbours_Å": {"Ni–S": 2.28, "Pa–S": 2.6, "Ba–S": 3.01}, "neighbours": {"Ba1": "8 S at 3.01 to 3.39 Å", "Ba2": "8 S at 3.02 to 3.72 Å and 2 Ni at 3.68 Å [1 more S at 4.07 Å]", "Ni": "4 S (1 at 2.28, 1 at 2.29 and 2 at 2.30 Å) and 2 Pa at 3.21 Å [NiS₄ tetrahedron, angles 105 to 127°]", "Pa": "6 S (1 at 2.60, 1 at 2.61 and 4 at 2.72 Å) and 2 Ni at 3.21 Å [PaS₆ octahedron, angles 82 to 98°]", "S1": "2 Ni at 2.30 Å (127° apart), 1 Pa at 2.61 Å and 2 Ba at 3.39 and 3.72 Å", "S2": "1 Ni at 2.29 Å, 2 Pa at 2.72 Å and 3 Ba (1 at 3.36 and 2 at 3.42 Å)", "S3": "2 Pa at 2.72 Å (98° apart) and 3 Ba (1 at 3.34 and 2 at 3.39 Å)", "S4": "1 Pa at 2.60 Å and 4 Ba (2 at 3.16 and 2 at 3.17 Å)", "S5": "1 Ni at 2.28 Å and 4 Ba (2 at 3.01 and 2 at 3.02 Å)"}, "lowest_mixture_of_other_formulas": [{"formula": "Ba5Pa3S12", "space_group": "P-62m", "share_of_atoms": 0.741, "formation_energy_eV_per_atom": -2.245, "structure_is_by_analogy": true}, {"formula": "Ni3S2", "space_group": "R32", "share_of_atoms": 0.185, "formation_energy_eV_per_atom": -0.445, "structure_is_from": "the Materials Project"}, {"formula": "BaS", "space_group": "Fm-3m", "share_of_atoms": 0.074, "formation_energy_eV_per_atom": -2.448, "structure_is_from": "the Materials Project"}], "energy_above_that_mixture_meV_per_atom": 48}, "notes_on_the_results": {"notes": ["Through its 8 S, Ba1 shares faces with 3 Ba, edges with 3 Ba, 2 Ni and 3 Pa, and corners with 4 Ba, 1 Ni and 3 Pa. Through its 8 S, Ba2 shares faces with 3 Ba, edges with 3 Ba, 2 Ni and 3 Pa, and corners with 4 Ba, 2 Ni and 3 Pa. Through its 4 S, Ni shares edges with 4 Ba and 2 Pa, and corners with 3 Ba and 2 Ni (Ni–S–Ni 127°). Through its 6 S, Pa shares edges with 6 Ba, 2 Ni and 2 Pa, and corners with 6 Ba.", "The formation energy is relative to bcc Ba, ferromagnetic fcc Ni, tetragonal Pa and orthorhombic S₈."]}, "run_times": {"relaxation_and_ground_state": ["The learned potential PET-OMat, first guess at the structure, which DFT may not use (18 atoms): 7 s on 4 vCPUs (Intel Xeon).", "r²SCAN+rVV10 single point (18 atoms, 24 k-points, spin-polarised): 21 s on 4 vCPUs (AMD EPYC).", "r²SCAN+rVV10 single point, 15 runs: from 5 s (18 atoms, 81 k-points, light settings) to 51 s (36 atoms, 40 k-points, spin-polarised, light settings) on 16 vCPUs (AMD EPYC), summing to 5.4 min.", "r²SCAN+rVV10 relaxation, 2 runs (spin-polarised, 6 steps): 41 s (36 atoms, 24 k-points) and 44 s (18 atoms, 120 k-points) on 16 vCPUs (AMD EPYC).", "r²SCAN+rVV10 single point with band energies, 3 runs (36 atoms, spin-polarised): from 31 s (12 k-points, bands at 14 k-points) to 1.9 min (48 k-points, bands at 79 k-points) on 16 vCPUs (AMD EPYC), summing to 4.0 min.", "r²SCAN+rVV10+SOC single point with band energies (36 atoms, 12 k-points, bands at 14 k-points): 70 s on 16 vCPUs (AMD EPYC).", "Together these used 3.2 vCPU-hours."]}}